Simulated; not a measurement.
{"formula": "Y3Mg2Au3Sn", "space_group": "Amm2", "property": "Mössbauer parameters", "of": {"nucleus": "197Au"}, "method": {"name": "r²SCAN", "program": "dft", "known_error": "Those of linear gold(I) were 11 to 38% too small, and those of square-planar gold(III) up to 1.9 mm/s off, most of all where the measured one is near zero."}, "notes": ["Spin–orbit coupling is left out, which can move the gradients at and beside Au and Sn. In our tests it moved some heavy elements' by next to nothing, and Bi's in Bi₂Se₃ by over half.", "Where the asymmetry is near 1, the signs and Vzz's axis say little.", "The line was fitted to shifts from −1.47 to +2.45 mm/s, so one outside that range may be further off."], "values": {"sites": {"Au1": {"isomer_shift_mm_per_s": null, "quadrupole_splitting_mm_per_s": -0.64, "Vzz_1e21_V_per_m2": -5.47, "asymmetry": 0.84, "Vzz_axis": "along b"}, "Au2": {"isomer_shift_mm_per_s": null, "quadrupole_splitting_mm_per_s": 0.87, "Vzz_1e21_V_per_m2": 8.12, "asymmetry": 0.28, "Vzz_axis": "along a"}}}, "structure": {"cell": {"a": 4.218, "b": 12.82, "c": 7.551}, "sites": [["Y", "2a", 0, 0, 0], ["Y", "4d", 0, 0.2017, 0.3769], ["Mg", "4e", 0.5, 0.123, 0.7068], ["Au", "2a", 0, 0, 0.6036], ["Au", "4e", 0.5, 0.1705, 0.0738], ["Sn", "2b", 0.5, 0, 0.3347]], "relaxed_in": "r²SCAN", "starting_structure": "a guess, made by putting other elements into another crystal's structure, and relaxing or resizing it with learned potentials"}, "ground_state": {"method": "r²SCAN", "program": "dft", "energy_above_hull_meV_per_atom": 0, "magnetic_order": "none"}, "notes_on_the_results": {"notes": ["The parameters are for atoms at rest. Velocities are for the γ ray of 77.3 keV. The splitting has the sign of eQVzz, for the ground level's tabulated quadrupole moment Q of +547 mb (Stone, IAEA, INDC(NDS)-0833, 2021). A site's number counts its element's sites in the structure's order.", "At Au1 the isomer shift comes out as +5.83 mm/s.", "At Au2 the isomer shift comes out as +6.08 mm/s.", "By Löwdin's projections in the DFT code, Au1's d orbitals hold 9.67 electrons, and dxy + dx²−y² − (dxz + dyz)/2 − dz² is −0.01, with z along the axis of Vzz; Au2's d orbitals hold 9.62 electrons, and dxy + dx²−y² − (dxz + dyz)/2 − dz² is +0.02, with z along the axis of Vzz. These counts move charge from anions to cations, so they compare only between sites with like neighbours, and to about 0.03 electron. A positive imbalance makes Vzz more positive, but uneven p orbitals, which aren't counted, often outweigh it.", "The isomer shift is against a source in Pt, from the density at the nucleus by a straight line that is fitted to the measured shifts of 12 sites. It misses those by nearly a fifth of their range, so the shift isn't given as a value."]}, "run_times": {"this_property": ["r²SCAN single point with electric field gradients (9 atoms, 1,920 k-points): 5.6 min on 4 vCPUs (Intel Xeon).", "r²SCAN single point with electric field gradients on a coarser k-mesh as a check (9 atoms, 960 k-points): 1.9 min on 4 vCPUs (Intel Xeon).", "r²SCAN single point (9 atoms, 432 k-points): 46 s on 4 vCPUs (AMD EPYC).", "Together these used 33 vCPU-minutes."]}}